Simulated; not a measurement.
{"material": "amorphous Sn₇₄Hf₂₆ oxide", "family": "amorphous oxide semiconductors", "design": {"base": "Sn", "second": "Hf", "second_percent": 26, "third": null, "third_percent": 0, "fourth": null, "fourth_percent": 0}, "nominal_atomic_percent": {"Hf": 8.67, "O": 66.67, "Sn": 24.67}, "method": "One cell of this glass, which learned potentials quenched from the melt and DFT then relaxed. One cell's values scatter about the glass's. Springs kept the hot anions from pairing. So fast a quench leaves more disorder than a real glass has, and the composition may really crystallise or unmix. VASP then calculated the cells in r²SCAN+rVV10 at one k-point, without spin. A learned potential proposes how the ions follow a strain or a field, and directions in which it slides are pinned. That can leave one cell's modulus a fifth too high. The moduli are Voigt's averages, an upper bound. Neighbours are counted within 1.32 times the cation's usual distance to its three nearest anions, and their means are over the cations. The mean bond length averages each kind of bond's median. The formation energy is from the elements' crystals and molecules, with no correction. The electrons' responses are plain r²SCAN's. The spectrum is of independent electrons on a finer mesh, with the empty bands raised by HSE06's shift. Tauc's line is fitted where α is 30,000 to 200,000 per cm, and no gap is given where it ends well below the cells' lowest transitions. The index is at 633 nm, from ε∞ in a finite field, with that spectrum's dispersion.", "check_against_measurements": {"summary": "Against measurements on dense films and bulk glasses of oxides and oxynitrides, this method's mean error, and its root-mean-square error in a change, were: density 1% low and 5% (45 cases); Young's modulus 18% low and 21% (29 cases); index 1% high and 3% (34 cases); dielectric constant κ 3% low and 37% (76 cases); Tauc gap 13% low and 23% (31 cases, and 1 with no value). Over amorphous materials of all sorts, they were 1% high and 2% for 50 bond lengths, and 1% high and 13% for 53 coordination numbers. No formation energy or thermal conductivity was compared.", "properties": {"density": {"bar": "met", "least_change_taken_as_resolved": "12%"}, "Young's modulus": {"bar": "missed, with an error in a change of 21% (23% among films), against a bar of 11% and 64% for predicting no change", "least_change_taken_as_resolved": "26%"}, "refractive index": {"bar": "missed, with an error in a change of 4.1% among films, against a bar of 3.5% and 19% for predicting no change", "least_change_taken_as_resolved": "7%"}, "dielectric constant κ": {"bar": "missed, with an error in a change of 37% (45% among films), against a bar of 15% and 90% for predicting no change", "least_change_taken_as_resolved": "57%"}, "mean bond length": {"bar": "missed, with an error in a change of 2.7% among films, against a bar of 2% and 22% for predicting no change", "least_change_taken_as_resolved": "4%"}, "mean coordination number": {"bar": "missed, with an error in a change of 13% (15% among films), against a bar of 10% and 69% for predicting no change", "least_change_taken_as_resolved": "17%"}}}, "atoms_in_the_cell": {"Hf": 9, "O": 68, "Sn": 25}, "density_g_per_cm3": 7.359, "mean_coordination": 5.971, "mean_bond_length_angstrom": 2.072, "formation_energy_ev_per_atom": -2.244, "static_dielectric_constant": 15.827, "hse06_gap_between_levels_at_gamma_ev": 2.883, "failures": ["It gave no elastic constants. They came out unstable, which this method's noise can cause."], "structure_from_the_learned_potential": {"cubic_cell_side_angstrom": 10.864, "positions_angstrom": {"Hf": [[4.858, 2.902, 10.003], [7.308, 9.084, 2.952], [4.36, 3.455, 6.95], [2.473, 5.309, 4.93], [2.594, 5.057, 0.969], [2.779, 5.874, 8.706], [0.89, 10.097, 4.7], [7.589, 3.627, 5.314], [2.744, 1.94, 4.321]], "O": [[8.628, 5.065, 0.915], [0.354, 1.196, 8.124], [8.537, 1.896, 6.896], [9.409, 4.779, 3.51], [4.048, 3.795, 4.862], [4.656, 1.085, 0.155], [4.227, 3.709, 0.889], [3.599, 7.83, 2.076], [9.37, 4.144, 6.095], [1.321, 3.571, 4.474], [9.66, 7.438, 10.476], [6.915, 5.485, 4.662], [7.521, 0.36, 3.086], [10.504, 10.633, 10.645], [2.856, 4.789, 6.896], [1.907, 1.296, 10.484], [1.537, 1.945, 2.585], [4.86, 9.093, 10.519], [10.057, 1.788, 1.549], [8.533, 9.631, 1.347], [5.707, 5.696, 1.988], [3.744, 7.376, 7.934], [4.453, 2.028, 3.017], [3.775, 6.202, 10.585], [2.191, 4.307, 10.02], [8.847, 1.882, 9.716], [0.694, 4.481, 1.664], [6.594, 6.979, 9.943], [7.663, 10.357, 9.926], [2.832, 10.778, 4.043], [6.549, 7.164, 7.223], [6.301, 4.214, 6.786], [3.863, 6.738, 5.171], [3.376, 2.551, 8.618], [1.476, 6.816, 0.474], [7.095, 1.799, 0.794], [5.339, 10.017, 2.575], [4.413, 9.508, 5.85], [0.517, 3.609, 7.523], [4.681, 4.716, 8.657], [6.454, 1.721, 5.366], [2.343, 9.994, 1.063], [5.843, 1.801, 8.283], [9.393, 2.22, 4.451], [5.76, 8.041, 3.922], [0.654, 5.967, 5.466], [4.082, 10.565, 8.268], [2.03, 9.371, 9.267], [2.036, 8.39, 4.013], [3.11, 5.078, 2.925], [9.856, 10.78, 5.788], [8.353, 7.241, 3.273], [7.803, 9.385, 4.936], [0.025, 7.018, 2.455], [0.876, 6.336, 8.333], [6.655, 3.965, 9.889], [7.058, 10.473, 7.034], [6.808, 7.923, 1.332], [0.372, 10.026, 2.656], [10.414, 8.547, 4.803], [1.087, 1.215, 5.33], [9.158, 6.833, 6.252], [3.797, 1.627, 6.125], [8.596, 5.184, 8.556], [1.271, 9.578, 6.749], [9.488, 9.266, 8.224], [6.863, 3.54, 3.203], [10.558, 4.148, 10.122]], "Sn": [[4.886, 4.032, 2.877], [10.495, 5.952, 0.636], [10.055, 6.649, 4.265], [7.966, 8.403, 10.571], [8.096, 0.593, 5.015], [8.616, 3.849, 10.118], [9.134, 8.846, 6.336], [1.541, 8.306, 1.977], [1.312, 2.728, 9.181], [0.299, 10.168, 8.753], [3.497, 10.46, 10.295], [5.034, 7.396, 0.627], [6.564, 5.591, 8.472], [7.658, 0.894, 8.435], [7.593, 5.467, 2.633], [3.967, 9.015, 3.793], [8.712, 0.601, 0.566], [10.316, 5.448, 7.308], [5.218, 0.385, 6.711], [5.775, 6.881, 5.497], [10.743, 3.181, 3.029], [10.494, 2.191, 6.342], [5.764, 0.98, 1.984], [0.905, 0.571, 1.262], [3.059, 9.072, 7.403]]}}, "structure_relaxed_by_dft": {"cubic_cell_side_angstrom": 10.851, "positions_angstrom": {"Hf": [[4.856, 2.901, 9.994], [7.295, 9.069, 2.945], [4.374, 3.44, 6.939], [2.464, 5.309, 4.933], [2.599, 5.05, 0.979], [2.787, 5.861, 8.693], [0.867, 10.077, 4.699], [7.59, 3.617, 5.29], [2.747, 1.922, 4.316]], "O": [[8.619, 5.065, 0.921], [0.359, 1.191, 8.111], [8.538, 1.881, 6.88], [9.385, 4.767, 3.516], [4.054, 3.796, 4.858], [4.647, 1.084, 0.162], [4.226, 3.697, 0.904], [3.591, 7.811, 2.074], [9.36, 4.135, 6.094], [1.313, 3.561, 4.49], [9.647, 7.44, 10.457], [6.893, 5.469, 4.653], [7.527, 0.362, 3.061], [10.496, 10.628, 10.632], [2.867, 4.782, 6.882], [1.914, 1.297, 10.476], [1.541, 1.951, 2.582], [4.858, 9.084, 10.508], [10.041, 1.81, 1.543], [8.518, 9.616, 1.339], [5.692, 5.681, 1.987], [3.771, 7.358, 7.918], [4.444, 2.022, 3.021], [3.777, 6.187, 10.572], [2.199, 4.302, 10.01], [8.841, 1.89, 9.706], [0.7, 4.489, 1.676], [6.591, 6.979, 9.913], [7.639, 10.362, 9.916], [2.825, 10.75, 4.034], [6.56, 7.159, 7.208], [6.307, 4.203, 6.775], [3.842, 6.763, 5.164], [3.369, 2.549, 8.598], [1.481, 6.81, 0.458], [7.082, 1.805, 0.783], [5.34, 10.005, 2.588], [4.411, 9.492, 5.842], [0.523, 3.613, 7.521], [4.684, 4.701, 8.649], [6.451, 1.716, 5.347], [2.34, 9.979, 1.065], [5.831, 1.814, 8.273], [9.374, 2.222, 4.433], [5.751, 8.019, 3.91], [0.643, 5.957, 5.463], [4.068, 10.557, 8.257], [2.03, 9.342, 9.26], [2.013, 8.368, 4.005], [3.102, 5.073, 2.94], [9.848, 10.755, 5.767], [8.33, 7.236, 3.279], [7.764, 9.387, 4.931], [0.014, 7.012, 2.442], [0.883, 6.342, 8.321], [6.649, 3.964, 9.887], [7.039, 10.45, 7.05], [6.81, 7.895, 1.331], [0.356, 10.031, 2.657], [10.383, 8.532, 4.803], [1.084, 1.206, 5.329], [9.134, 6.82, 6.248], [3.799, 1.618, 6.11], [8.597, 5.176, 8.551], [1.277, 9.548, 6.737], [9.461, 9.271, 8.214], [6.856, 3.525, 3.189], [10.551, 4.14, 10.126]], "Sn": [[4.88, 4.026, 2.886], [10.487, 5.947, 0.616], [10.034, 6.643, 4.257], [7.948, 8.404, 10.543], [8.1, 0.598, 4.99], [8.607, 3.848, 10.117], [9.091, 8.83, 6.328], [1.534, 8.295, 1.966], [1.317, 2.723, 9.169], [0.301, 10.149, 8.74], [3.492, 10.45, 10.282], [5.03, 7.385, 0.625], [6.567, 5.581, 8.457], [7.647, 0.905, 8.427], [7.576, 5.467, 2.627], [3.954, 8.987, 3.791], [8.703, 0.607, 0.574], [10.306, 5.45, 7.298], [5.213, 0.373, 6.703], [5.762, 6.87, 5.492], [10.727, 3.188, 3.025], [10.493, 2.207, 6.33], [5.756, 0.982, 1.979], [0.907, 0.579, 1.263], [3.064, 9.047, 7.397]]}}, "run_times": ["melt and quench on the learned potential PET-MAD-S 1.6 (with VASP's single points, to correct its pressure), 6 runs (99 to 102 atoms): 2,201 to 5,829 s each on 16 vCPUs (AMD EPYC, Intel Xeon).", "r²SCAN+rVV10 relaxation in VASP, 6 runs (99 to 102 atoms): 496 to 2,157 s each on 16 vCPUs (AMD EPYC, Intel Xeon).", "r²SCAN response to a field in VASP, 4 runs (99 to 102 atoms): 1,207 to 2,311 s each on 16 vCPUs (AMD EPYC, Intel Xeon).", "r²SCAN+rVV10 force constants in VASP, 4 runs (99 to 102 atoms): 431 to 1,086 s each on 16 vCPUs (AMD EPYC).", "r²SCAN+rVV10 elastic constants in VASP, 5 runs (99 to 102 atoms): 1,103 to 1,270 s each on 16 vCPUs (AMD EPYC, Intel Xeon).", "HSE06 levels in VASP, 4 runs (99 to 102 atoms): 248 to 405 s each on 16 vCPUs (AMD EPYC, Intel Xeon).", "r²SCAN optical spectrum in VASP, 4 runs (99 to 102 atoms): 1,316 to 2,142 s each on 16 vCPUs (AMD EPYC, Intel Xeon).", "r²SCAN+rVV10 elastic constants in VASP, with no result: 1,232 s on 16 vCPUs (AMD EPYC)."]}